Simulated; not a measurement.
{"formula": "Na4AgPd3O8", "space_group": "C2/m", "property": "electric field gradients and quadrupole couplings", "method": {"name": "r²SCAN", "program": "dft", "known_error": "In our tests on 74 crystals, none a known magnet or with a U, 83 quadrupole couplings lay typically 10% from the measured ones, but small ones can be far off, and in four salts with nearly degenerate d orbitals Fe's Mössbauer splittings were mostly 1.6 to 3 times too large."}, "notes": ["The gradients are for atoms at rest. Vzz is the tensor's principal value of largest size. A coupling is the size of eQVzz/h, for the isotope's tabulated quadrupole moment Q (Stone, IAEA, INDC(NDS)-0833, 2021). A site's number counts its element's sites in the structure's order.", "The gradients are those of the magnetic state, whose order, uneven filling of the orbitals or slight distortion can give a site a gradient or an asymmetry that the structure's symmetry forbids. Where it makes a site's atoms differ, the largest is given. An NQR line leaves out the hyperfine field of that order, which would split it.", "The remaining notes are on the crystal's structure and ground state.", "r²SCAN can choose the wrong magnetic order, or give one to a crystal that really has none."], "caution": "Some of these results are doubtful; see the notes after them.", "values": {"sites": {"Na1": {"Vzz_1e21_V_per_m2": -2.46, "asymmetry": 0.08, "Vzz_axis": "towards a neighbouring O", "isotope": "23Na", "quadrupole_coupling_size_MHz": 6.19, "highest_NQR_line_MHz": 3.1}, "Na2": {"Vzz_1e21_V_per_m2": -1.48, "asymmetry": 0.26, "Vzz_axis": "at 48° to its shortest bond (to O)", "isotope": "23Na", "quadrupole_coupling_size_MHz": 3.73, "highest_NQR_line_MHz": 1.89}, "Na3": {"Vzz_1e21_V_per_m2": 2.13, "asymmetry": 0.17, "Vzz_axis": "at 89° to its shortest bond (to O)", "isotope": "23Na", "quadrupole_coupling_size_MHz": 5.35, "highest_NQR_line_MHz": 2.69}, "Ag": {"Vzz_1e21_V_per_m2": 8.88, "asymmetry": 0.29}, "Pd1": {"Vzz_1e21_V_per_m2": null}, "Pd2": {"Vzz_1e21_V_per_m2": null}, "O1": {"Vzz_1e21_V_per_m2": -14.7, "asymmetry": 0.28, "isotope": "17O", "quadrupole_coupling_size_MHz": 9.11, "highest_NQR_line_MHz": 2.69}, "O2": {"Vzz_1e21_V_per_m2": -13.7, "asymmetry": 0.3, "isotope": "17O", "quadrupole_coupling_size_MHz": 8.46, "highest_NQR_line_MHz": 2.5}, "O3": {"Vzz_1e21_V_per_m2": 8.26, "asymmetry": 0.71, "isotope": "17O", "quadrupole_coupling_size_MHz": 5.11, "highest_NQR_line_MHz": 1.42}}}, "structure": {"cell": {"a": 11.608, "b": 6.087, "c": 6.059, "beta": 116.93}, "sites": [["Na", "2a", 0, 0, 0], ["Na", "2b", 0, 0.5, 0], ["Na", "4f", 0.25, 0.25, 0.5], ["Ag", "2c", 0, 0, 0.5], ["Pd", "2d", 0, 0.5, 0.5], ["Pd", "4e", 0.25, 0.25, 0], ["O", "4i", 0.2162, 0, 0.1839], ["O", "4i", 0.272, 0, 0.8017], ["O", "8j", 0.0576, 0.263, 0.7634]], "relaxed_in": "r²SCAN", "starting_structure": "a calculated one from the Alexandria database"}, "ground_state": {"method": "r²SCAN", "program": "dft", "energy_above_hull_meV_per_atom": 39, "magnetic_order": "antiferromagnetic"}, "notes_on_the_results": {"notes": ["In 10²¹ V/m², Vzz comes out as −9.41 (asymmetry 0.15) at Pd1 and −3.3 (asymmetry 0.36) at Pd2. That isn't given as a value, since it's what is left of large parts that cancel, on which our codes have disagreed.", "The remaining notes are on the crystal's structure and ground state.", "Without a U, the gap in r²SCAN of a compound with moments on an open d shell can be several times too narrow."]}, "run_times": {"this_property": ["r²SCAN single point with electric field gradients (32 atoms, 108 k-points, spin-polarised): 41 s on 16 vCPUs (Intel Xeon)."]}}